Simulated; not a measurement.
{"formula": "Sc3Pt4Sn4", "space_group": "Immm", "property": "relaxed structure and formation energy", "method": {"name": "r²SCAN", "program": "our DFT code", "known_error": "On alloys and other crystals with few anions or none in our tests, it missed measured formation enthalpies by 0.05 eV per atom and volumes by 1.5% on average. Its competing phases and elements may have used any of our builds. Put on one zero, their energies agreed within 0.13 meV per atom in nine of ten, but about one magnetic run in fifty ended in another state."}, "notes": ["A learned potential took the relaxation's first steps, and DFT finished it. No distortion of lower symmetry was looked for, except any that an order of spins or orbitals brings, so the crystal may be unstable against one.", "The values with spin–orbit coupling rest on a further run, with no atom moved. All the others leave it out. In our tests on six compounds, our DFT code and VASP differed by 0.01 eV per atom on average in the coupling's effect on the formation energy.", "The hull is built from a list of measured and predicted phases of these elements, in the same method. Most of those were relaxed by a learned potential and then loosely by DFT, which in a few left the potential's cell as it was.", "In our tests the cohesive energies of 22 transition metals missed by 0.4 eV per atom on average, and a compound carries its elements' errors in proportion.", "The states at the Fermi level are averaged over about 0.1 eV.", "A label such as Sc1 counts that element's sites, in the structure's order.", "The formation energy is relative to hcp Sc (ferromagnetic in r²SCAN, unlike the real metal; the moments lower that metal by about 40 meV per Sc atom), fcc Pt and grey Sn.", "Our list of phases has no other structure of this formula, so none was compared.", "r²SCAN puts grey tin, the reference for Sn, about 0.1 eV per atom too far below white tin, the metal (against the real difference in Mehl et al., arXiv:2010.07168). So a metal's formation energy can be about 0.1 eV too high for each Sn atom, as our fit to measured intermetallics also finds, with a wide scatter. That changes its energy above the hull only where elemental Sn is a competing phase."], "values": {"formation_energy_eV_per_atom": -0.793, "energy_above_hull_meV_per_atom": 223, "cohesive_energy_eV_per_atom": 5.14, "band_gap_eV": 0.0, "states_at_fermi_level_per_eV_per_atom": 0.41, "unenhanced_sommerfeld_coefficient_mJ_per_K2_per_mol_of_atoms": 0.97, "density_g_per_cm3": 10.42, "volume_Å3_per_atom": 20.13, "magnetic_order": "none", "formation_energy_with_spin_orbit_eV_per_atom": -0.771, "band_gap_with_spin_orbit_eV": 0.0, "states_at_fermi_level_with_spin_orbit_per_eV_per_atom": 0.41, "dimensions_of_bonding": 3, "is_polar": false, "nearest_neighbours_Å": {"Pt–Sn": 2.62, "Sc–Sn": 3.03}, "neighbours": {"Sc1": "6 Sn (2 at 3.03 and 4 at 3.08 Å) [octahedron, angles 87 to 93°]", "Sc2": "6 Sn (2 at 3.08 and 4 at 3.16 Å), 6 Pt (4 at 3.09 and 2 at 3.14 Å) and 1 Sc at 3.69 Å", "Pt": "4 Sn (1 at 2.62 and 3 at 2.66 Å), 3 Pt (2 at 3.04 and 1 at 3.05 Å) and 3 Sc (2 at 3.09 and 1 at 3.14 Å)", "Sn1": "2 Pt at 2.62 Å, 1 Sn at 2.87 Å and 6 Sc (2 at 3.08 and 4 at 3.16 Å)", "Sn2": "6 Pt at 2.66 Å and 3 Sc (1 at 3.03 and 2 at 3.08 Å)"}, "lowest_mixture_of_other_formulas": [{"formula": "ScPtSn", "space_group": "F-43m", "share_of_atoms": 0.818, "formation_energy_eV_per_atom": -1.107, "structure_is_from": "OQMD"}, {"formula": "PtSn", "space_group": "P6_3/mmc", "share_of_atoms": 0.182, "formation_energy_eV_per_atom": -0.607, "structure_is_from": "the Materials Project"}], "energy_above_that_mixture_meV_per_atom": 223}, "structure": {"cell": {"a": 4.243, "b": 7.34, "c": 14.224}, "sites": [["Sc", "2a", 0, 0, 0], ["Sc", "4j", 0.5, 0, 0.3702], ["Pt", "8l", 0, 0.2924, 0.3231], ["Sn", "4h", 0, 0.1953, 0.5], ["Sn", "4i", 0, 0, 0.2129]], "relaxed_in": "r²SCAN", "before_relaxation": {"source": "a guess, made by putting other elements into a known structure and scaling its cell", "space_group": "Immm", "cell": {"a": 4.312, "b": 7.284, "c": 14.237}, "sites": [["Sc", "2a", 0, 0, 0], ["Sc", "4j", 0.5, 0, 0.3732], ["Pt", "8l", 0, 0.3036, 0.3221], ["Sn", "4h", 0, 0.1956, 0.5], ["Sn", "4i", 0, 0, 0.219]]}}, "notes_on_the_results": {"notes": ["The ScPtSn in the mixture lies 28 meV per atom below a measured form, which is in space group P-62c (COD 7222598).", "No lower state came from starting with parallel or opposed spins. The first, coarse run had moments, which died in the relaxation."]}, "run_times": {"relaxation_and_ground_state": ["The learned potential PET-MAD, first guess at the structure, which DFT may not use (11 atoms): 15 s on 4 vCPUs (AMD EPYC).", "Our DFT code, r²SCAN single point, 10 runs (11 atoms): from 11 s (160 k-points, light settings) to 26 s (432 k-points) on 4 vCPUs, summing to 3.1 min.", "Our DFT code, r²SCAN single point, 4 runs (22 atoms, spin-polarised, light settings): from 17 s (96 k-points) to 36 s (120 k-points) on 16 vCPUs (AMD EPYC), summing to 1.8 min.", "Our DFT code, r²SCAN relaxation, 2 runs (11 atoms, 192 k-points, spin-polarised, 6 steps): 22 to 31 s each on 16 vCPUs (AMD EPYC).", "Our DFT code, r²SCAN single point with band energies (11 atoms, 192 k-points, bands at 171 k-points): 14 s on 16 vCPUs (AMD EPYC).", "Our DFT code, r²SCAN single point with density of states (11 atoms, 80 k-points, 640-point k-mesh for the density of states): 13 s on 16 vCPUs (AMD EPYC).", "Our DFT code, r²SCAN+SOC single point with density of states (11 atoms, 80 k-points, 640-point k-mesh for the density of states): 21 s on 16 vCPUs (AMD EPYC).", "Together these used 69 vCPU-minutes."]}}